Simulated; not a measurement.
{"formula": "Cu3VS4", "space_group": "P-43m", "property": "spin–orbit splittings at the band edges", "method": {"name": "r²SCAN with spin–orbit coupling", "program": "dft", "known_error": "In our tests on 11 semiconductors with no atom heavier than tellurium, r²SCAN's split-off energies were typically 5% under the measured ones (in Carrier and Wei, arXiv:cond-mat/0403409), while its gaps are usually too narrow, and its spin splittings have had only one test against measurement (Sakano et al., arXiv:1205.3005)."}, "notes": ["The bands, and so the gap, were made self-consistent with spin–orbit coupling, with no atom moved.", "Coordinates of k are in the reciprocal axes of the conventional cell.", "The remaining notes are on the crystal's structure and ground state.", "r²SCAN puts Cu's and Ag's filled d levels too high, so such a compound's gap is typically 0.6 to 1.1 eV too narrow, and can close."], "structure": {"cell": {"a": 5.377}, "sites": [["Cu", "3c", 0, 0.5, 0.5], ["V", "1b", 0.5, 0.5, 0.5], ["S", "4e", 0.2634, 0.2634, 0.2634]], "relaxed_in": "r²SCAN", "starting_structure": "a measured one from the Crystallography Open Database"}, "values": {"r²SCAN_gap_without_the_coupling_eV": 1.19, "r²SCAN_gap_with_the_coupling_eV": 1.16, "valence_top_at": "R", "conduction_bottom_at": "near k = (0.5, 0.01, 0.01)", "valence_split_off_energy_eV": 0.048, "valence_spin_splitting_meV": 0, "valence_spin_splitting_coefficient_α_eV_Å": "under 0.05", "conduction_spin_splitting_meV": 1, "conduction_spin_splitting_coefficient_α_eV_Å": "under 0.05"}, "measured": ["The measured band gap is 1.3 eV, at an unstated temperature, by infrared absorption, taken here to be of the form with space group P-43m (quoted by Kehoe et al., Journal of Materials Chemistry C, 2015).", "A measured gap includes the effects of vibrations and of spin–orbit coupling, which usually narrow it, and an optical one is lower again by the exciton's binding. Where the gap is indirect, a value that isn't said to be direct or indirect may be the lowest direct gap."], "ground_state": {"method": "r²SCAN", "program": "dft", "energy_above_hull_meV_per_atom": 0, "magnetic_order": "none"}, "notes_on_the_results": {"notes": ["Without the coupling, the valence edge at R is a threefold level. With it, the edge there is twofold, counting spins, and a fourfold level lies 48 meV lower, which is the split-off energy. The coupling has the reverse of its sign in p orbitals, so papers often give this energy a minus sign.", "Without the coupling, the conduction edge isn't a threefold level that lies clear of the other bands, so it gets no split-off energy.", "Spins at the valence edge: the band's two branches lie within 1 meV of each other. Near R they have no splitting that is linear in k, or one with a coefficient under 0.05 eV Å.", "Spins at the conduction edge: the band's two branches lie within 1 meV of each other. Near X they have no splitting that is linear in k, or one with a coefficient under 0.05 eV Å."]}, "run_times": {"this_property": ["r²SCAN+SOC single point with band energies (8 atoms, 54 k-points, with a search for the band edges): 44 s on 16 vCPUs (Intel Xeon)."]}}